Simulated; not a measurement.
{"formula": "CaMoN3", "space_group": "C2/m", "property": "relaxed structure and formation energy", "method": {"name": "r²SCAN", "program": "dft", "known_error": "On compounds other than oxides and halides in our tests, it missed measured formation enthalpies by 0.06 eV per atom and volumes by 1.6% on average. Its competing phases and elements may have used any of our builds. Put on one zero, their energies agreed within 0.13 meV per atom in nine of ten, but about one magnetic run in fifty ended in another state."}, "notes": ["The hull is built from a list of measured and predicted phases of these elements, in the same method. Most of those were relaxed by a learned potential and then loosely by DFT, which in a few left the potential's cell as it was.", "In our tests the cohesive energies of 22 transition metals missed by 0.4 eV per atom on average, and a compound carries its elements' errors in proportion.", "A label such as N1 counts that element's sites, in the structure's order.", "The formation energy is relative to fcc Ca, bcc Mo and N₂ molecules.", "The gap in r²SCAN is typically 20 to 30% too narrow, by our tests."], "caution": "Some of these results are doubtful; see the notes after them.", "values": {"formation_energy_eV_per_atom": -0.755, "energy_above_hull_meV_per_atom": 115, "cohesive_energy_eV_per_atom": 5.17, "band_gap_eV": 1.17, "gap_is_direct": true, "least_direct_gap_eV": 1.17, "density_g_per_cm3": 4.23, "volume_Å3_per_atom": 13.96, "magnetic_order": "none", "dimensions_of_bonding": 3, "is_polar": false, "nearest_neighbours_Å": {"N–N": 1.37, "Mo–N": 1.76, "Ca–N": 2.42}, "neighbours": {"Ca": "6 N at 2.42 to 2.62 Å [distorted CaN₆ trigonal prism]", "Mo": "5 N at 1.76 to 2.08 Å and 2 Mo at 3.22 Å [MoN₅ square pyramid; 1 more N at 2.71 Å]", "N1": "3 Mo (2 at 2.01 and 1 at 2.08 Å) and 1 Ca at 2.46 Å", "N2": "1 Mo at 1.76 Å and 3 Ca (2 at 2.42 and 1 at 2.62 Å)", "N3": "1 N at 1.37 Å, 1 Mo at 1.95 Å (N–N–Mo 108°) and 2 Ca at 2.56 Å"}, "shortest_distances_of_other_pairs_Å": {"Ca–Mo": 3.29, "Ca–Ca": 3.69}, "lowest_mixture_of_other_formulas": [{"formula": "CaMoN2", "space_group": "P6_3/mmc", "share_of_atoms": 0.8, "formation_energy_eV_per_atom": -1.082, "structure_is_by_analogy": true}, {"formula": "N2", "space_group": "Pa-3", "share_of_atoms": 0.2, "formation_energy_eV_per_atom": -0.016, "structure_is_from": "the Materials Project"}], "energy_above_that_mixture_meV_per_atom": 115}, "structure": {"cell": {"a": 12.263, "b": 3.693, "c": 6.378, "beta": 104.81}, "sites": [["Ca", "4i", 0.1234, 0, 0.3312], ["Mo", "4i", 0.3492, 0, 0.1418], ["N", "4i", 0.1783, 0, 0.9859], ["N", "4i", 0.3437, 0, 0.415], ["N", "4i", 0.4973, 0, 0.8916]], "relaxed_in": "r²SCAN", "before_relaxation": {"source": "a calculated one from the Materials Project", "space_group": "C2/m", "cell": {"a": 12.261, "b": 3.704, "c": 6.38, "beta": 104.74}, "sites": [["Ca", "4i", 0.1232, 0, 0.331], ["Mo", "4i", 0.3492, 0, 0.1413], ["N", "4i", 0.1782, 0, 0.985], ["N", "4i", 0.3438, 0, 0.414], ["N", "4i", 0.497, 0, 0.8909]]}}, "notes_on_the_results": {"notes": ["DFT reaches this structure both by itself and after a learned potential has taken the relaxation's first steps. No distortion of lower symmetry was looked for, except any that an order of spins or orbitals brings, so the crystal may be unstable against one.", "Through its 6 N, Ca shares edges with 4 Ca and 1 Mo, and corners with 6 Mo. Through its 5 N, Mo shares edges with 1 Ca and 2 Mo, and corners with 6 Ca and 2 Mo (Mo–N–Mo 133°).", "Learned potentials relaxed some other structures of this formula and put them higher, and DFT didn't calculate them, so one may still be lower.", "No moments survive from a start with parallel spins.", "The band gap is direct, at the zone-boundary point k = (0.5, 0.5, 0). The valence bands are as high at a point near k = (0.56, 0.39, −0.11), to within 0.01 eV. Here k is in the reciprocal axes of the conventional cell."]}, "run_times": {"relaxation_and_ground_state": ["The learned potential PET-MAD, first guess at the structure, which DFT may not use (10 atoms): 13 s on 4 vCPUs (Intel Xeon).", "r²SCAN single point, 3 runs (10 atoms): from 8 s (80 k-points, spin-polarised) to 13 s (288 k-points) on 4 vCPUs (AMD EPYC), summing to 30 s.", "r²SCAN relaxation, 2 runs (10 atoms): 7 s (128 k-points, 2 steps) and 16 s (135 k-points, 10 steps) on 16 vCPUs (AMD EPYC).", "r²SCAN relaxation (10 atoms, 60 k-points, 5 steps): 8 s on 4 vCPUs (AMD EPYC).", "r²SCAN single point with band energies, 2 runs (10 atoms, 72 k-points): 9 s (bands at 61 k-points) and 14 s (bands at 143 k-points) on 4 vCPUs (AMD EPYC).", "Together these used 11 vCPU-minutes."]}}